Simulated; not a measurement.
{"material": "amorphous Hf₂La₂O₇ on InGaP₂", "family": "amorphous insulators on silicon, germanium and other cubic channels", "design": {"channel": "InGaP2", "host": "La", "guest": "Hf", "share": 0.5, "nitrogen": 0}, "what": "one periodic stack of amorphous Hf₂La₂O₇ and InGaP₂(001), with two interfaces", "formula": "Ga24Hf22In24La22O89P40", "method": "A stack is periodic, with two abrupt interfaces on InGaP₂(001), and has no native oxide, interlayer, hydrogen or fixed charge. Both of the channel's faces end in Ga and In. The insulator has just enough extra anions to take the electrons of the faces' cut bonds. The channel is an unstrained, ordered cell of eight atoms, and not a random alloy. The insulator was melted and quenched between the faces by the learned potential PET-MAD, with every mass set to 25 u, under restraints that keep the channel whole, its back bonds free of anions, the anions apart and the film unpolarised. Then r²SCAN relaxed it for up to about eight steps at one k-point, with the channel's inner planes held, and lined up the two sides by the potentials at their atoms. The insulator's edges are medians over 6 cells of the glass alone, which PET-MAD quenched and r²SCAN relaxed. They are from PBE0 with 1/ε∞ of exact exchange, in one snapshot of PET-MAD's zero-point and 300 K vibrations. The channel's edges are HSE06's at r²SCAN's lattice, with the valence edge raised as spin–orbit coupling raises r²SCAN's. The code is our DFT code, but for the channel's lattice and spin–orbit shift and the glass's ε∞, which are VASP's.", "check_against_measurements": {"summary": "This method failed its check, against internal photoemission from one group on 12 channels and photoemission from seven groups on silicon. Between channels, a change in the insulator's conduction edge over the channel's valence edge was 0.68 eV off (root mean square), where 0.5 was allowed and predicting no change gives 0.70. A change of insulator was 0.69 eV off for electrons, against 0.64, and 0.87 for holes, against 0.92. Without silica, both were about twice as far off as predicting no change. Against internal photoemission, the conduction edges of insulators other than silica lay 0.5 eV too low on silicon, on average, and 0.5 eV too high on germanium. Barriers for holes were 0.7 eV too high on average, and Al₂O₃'s and HfO₂'s on silicon 0.9 to 2.3 eV too high. Nine of the alloy channels weren't compared, SiGe among them. The channel's gap, which the barrier for electrons subtracts, is unchecked, as are the density, the permittivity and the bonds.", "properties": {}}, "caveats": ["The potential feels no long-range field, and it sets where the ions near the interface end up, and so the interface's dipole. Melting eight pairs again in r²SCAN moved their mean barriers by up to 0.7 eV, and the standard errors leave that out.", "A stack has a gap if r²SCAN gives it over 0.3 eV at its one k-point. The others are averaged in, and the mean is unsound if they are the majority.", "By our own rule, a cell is partly crystallised if its cations' strongest Bragg peak is over half a perfect crystal's. Glassy ones have 0.15 to 0.4 of it, and some lie between.", "The hybrid's gaps of these glasses can miss those of real films by about 2 eV either way. Silica's is 9.9 eV against a measured 8.9 (Afanas'ev and Stesmans, 2000)."], "this_stack": {"electron_barrier_ev": 1.595, "hole_barrier_ev": 2.427, "r2scan_gap_at_one_k_point_ev": 1.997}, "mean_of_all_stacks": {"electron_barrier_ev": 1.782, "hole_barrier_ev": 2.241, "percent_with_a_gap": 100.0}, "partly_crystallised": false, "strongest_bragg_peak_of_the_cations": 0.196, "mean_atom_of_the_channel_faces": {"bonds_to_insulator_anions": 2.312, "bonds_to_insulator_cations": 0.062, "bonds_along_the_face": 0.0, "share_with_under_four_bonds": 0.0}, "largest_force_left_ev_angstrom": 0.211, "quench_ps": 13.8, "structure_from_learned_potential": {"lattice_angstrom": [[11.355, 0.0, 0.0], [0.0, 11.355, 0.0], [0.0, 0.0, 32.0]], "sites_fractional": [["Ga", 0.0031, 0.9939, 0.4479], ["In", 0.2047, 0.2509, 0.4564], ["Ga", 0.9892, 0.5225, 0.4408], ["In", 0.2141, 0.74, 0.4514], ["Ga", 0.5026, 0.0229, 0.4361], ["In", 0.7304, 0.2307, 0.4392], ["Ga", 0.5238, 0.5046, 0.4408], ["In", 0.7454, 0.7536, 0.4473], ["P", 0.1043, 0.3789, 0.4026], ["P", 0.3694, 0.1431, 0.3997], ["P", 0.1134, 0.8715, 0.399], ["P", 0.3823, 0.6298, 0.4081], ["P", 0.616, 0.3718, 0.3944], ["P", 0.892, 0.1245, 0.4025], ["P", 0.6123, 0.8772, 0.4009], ["P", 0.8766, 0.6379, 0.3969], ["Ga", 0.0001, 0.2513, 0.3553], ["In", 0.2508, 0.0009, 0.3563], ["Ga", 0.0009, 0.7516, 0.3541], ["In", 0.2518, 0.5007, 0.3581], ["Ga", 0.4939, 0.2456, 0.3534], ["In", 0.7525, 0.9992, 0.3558], ["Ga", 0.4973, 0.7503, 0.3567], ["In", 0.753, 0.5022, 0.3536], ["P", 0.1144, 0.125, 0.3105], ["P", 0.3856, 0.375, 0.3105], ["P", 0.1144, 0.625, 0.3105], ["P", 0.3856, 0.875, 0.3105], ["P", 0.6144, 0.125, 0.3105], ["P", 0.8856, 0.375, 0.3105], ["P", 0.6144, 0.625, 0.3105], ["P", 0.8856, 0.875, 0.3105], ["Ga", 0.0, 0.0, 0.2661], ["In", 0.25, 0.25, 0.2661], ["Ga", 0.0, 0.5, 0.2661], ["In", 0.25, 0.75, 0.2661], ["Ga", 0.5, 0.0, 0.2661], ["In", 0.75, 0.25, 0.2661], ["Ga", 0.5, 0.5, 0.2661], ["In", 0.75, 0.75, 0.2661], ["P", 0.1144, 0.375, 0.2218], ["P", 0.3856, 0.125, 0.2218], ["P", 0.1144, 0.875, 0.2218], ["P", 0.3856, 0.625, 0.2218], ["P", 0.6144, 0.375, 0.2218], ["P", 0.8856, 0.125, 0.2218], ["P", 0.6144, 0.875, 0.2218], ["P", 0.8856, 0.625, 0.2218], ["Ga", 0.0, 0.25, 0.1774], ["In", 0.25, 0.0, 0.1774], ["Ga", 0.0, 0.75, 0.1774], ["In", 0.25, 0.5, 0.1774], ["Ga", 0.5, 0.25, 0.1774], ["In", 0.75, 0.0, 0.1774], ["Ga", 0.5, 0.75, 0.1774], ["In", 0.75, 0.5, 0.1774], ["P", 0.1144, 0.125, 0.1331], ["P", 0.3856, 0.375, 0.1331], ["P", 0.1144, 0.625, 0.1331], ["P", 0.3856, 0.875, 0.1331], ["P", 0.6144, 0.125, 0.1331], ["P", 0.8856, 0.375, 0.1331], ["P", 0.6144, 0.625, 0.1331], ["P", 0.8856, 0.875, 0.1331], ["Ga", 0.0021, 0.9966, 0.089], ["In", 0.2529, 0.245, 0.0876], ["Ga", 0.0069, 0.4944, 0.0893], ["In", 0.2553, 0.7431, 0.0883], ["Ga", 0.5021, 0.9991, 0.0896], ["In", 0.7571, 0.2422, 0.0887], ["Ga", 0.5073, 0.4949, 0.0899], ["In", 0.7559, 0.7458, 0.0876], ["P", 0.1218, 0.3729, 0.0419], ["P", 0.3899, 0.1193, 0.0427], ["P", 0.1192, 0.8756, 0.0448], ["P", 0.3926, 0.6135, 0.0457], ["P", 0.6314, 0.3797, 0.0471], ["P", 0.8864, 0.1099, 0.0407], ["P", 0.6243, 0.8834, 0.0447], ["P", 0.8919, 0.613, 0.0445], ["Ga", 0.9959, 0.2523, 0.0025], ["In", 0.2791, 0.9675, 0.9997], ["Ga", 0.0279, 0.7195, 0.0053], ["In", 0.2679, 0.4875, 0.9961], ["Ga", 0.513, 0.2588, 0.0065], ["In", 0.7155, 0.0277, 0.993], ["Ga", 0.5047, 0.7525, 0.008], ["In", 0.7919, 0.4683, 0.9966], ["O", 0.1068, 0.6018, 0.4708], ["O", 0.9246, 0.8829, 0.8784], ["La", 0.8074, 0.6789, 0.599], ["Hf", 0.4902, 0.8136, 0.653], ["O", 0.539, 0.5376, 0.8862], ["O", 0.4643, 0.7621, 0.774], ["O", 0.0474, 0.103, 0.7029], ["O", 0.7315, 0.2918, 0.5041], ["La", 0.0066, 0.9811, 0.9386], ["O", 0.0628, 0.7539, 0.7334], ["O", 0.5262, 0.3115, 0.7868], ["O", 0.7584, 0.9734, 0.5649], ["Hf", 0.4749, 0.1311, 0.6103], ["O", 0.3213, 0.1765, 0.6361], ["La", 0.9237, 0.7375, 0.7874], ["O", 0.9643, 0.7859, 0.5596], ["O", 0.1246, 0.8457, 0.6529], ["O", 0.1114, 0.3858, 0.8652], ["O", 0.5565, 0.0475, 0.7738], ["O", 0.3728, 0.8867, 0.6937], ["O", 0.2099, 0.6087, 0.6895], ["O", 0.4753, 0.295, 0.576], ["O", 0.9631, 0.0384, 0.505], ["O", 0.7108, 0.8453, 0.8144], ["O", 0.7813, 0.021, 0.9307], ["La", 0.347, 0.2222, 0.8019], ["O", 0.7347, 0.3786, 0.855], ["Hf", 0.7396, 0.919, 0.8756], ["O", 0.0444, 0.9414, 0.8003], ["O", 0.7783, 0.6309, 0.7346], ["O", 0.5998, 0.1794, 0.649], ["Hf", 0.7286, 0.7705, 0.6984], ["O", 0.291, 0.2451, 0.9086], ["O", 0.4013, 0.8436, 0.9771], ["O", 0.2139, 0.8463, 0.5073], ["O", 0.829, 0.8695, 0.7392], ["O", 0.6718, 0.802, 0.634], ["O", 0.6682, 0.4282, 0.9485], ["La", 0.2376, 0.2782, 0.5693], ["Hf", 0.2817, 0.0065, 0.5008], ["O", 0.2434, 0.4798, 0.5639], ["Hf", 0.0501, 0.6971, 0.6736], ["O", 0.1026, 0.6941, 0.8854], ["O", 0.7088, 0.5178, 0.5622], ["Hf", 0.814, 0.4738, 0.7092], ["O", 0.1564, 0.6396, 0.9859], ["La", 0.2647, 0.7299, 0.9323], ["O", 0.7263, 0.7868, 0.5148], ["La", 0.0691, 0.5399, 0.5395], ["O", 0.3815, 0.4121, 0.6816], ["Hf", 0.4507, 0.9158, 0.7484], ["O", 0.2979, 0.5145, 0.771], ["O", 0.2606, 0.0517, 0.5594], ["La", 0.2271, 0.916, 0.8398], ["O", 0.936, 0.2173, 0.8777], ["Hf", 0.9677, 0.0784, 0.8316], ["O", 0.8926, 0.4855, 0.4885], ["O", 0.8666, 0.3772, 0.7572], ["La", 0.9216, 0.2201, 0.538], ["Hf", 0.6693, 0.5931, 0.9254], ["O", 0.5359, 0.412, 0.491], ["O", 0.3574, 0.0706, 0.8479], ["La", 0.1215, 0.919, 0.5871], ["O", 0.1103, 0.0763, 0.872], ["Hf", 0.1138, 0.2385, 0.8992], ["La", 0.1482, 0.9414, 0.7221], ["La", 0.4464, 0.077, 0.9098], ["O", 0.5909, 0.1355, 0.4657], ["Hf", 0.7184, 0.4722, 0.504], ["O", 0.6175, 0.9094, 0.7148], ["O", 0.0733, 0.1845, 0.9572], ["La", 0.8124, 0.0632, 0.6278], ["Hf", 0.5188, 0.2406, 0.514], ["O", 0.5368, 0.2691, 0.8899], ["Hf", 0.4043, 0.3803, 0.9131], ["O", 0.0038, 0.203, 0.7922], ["O", 0.817, 0.5053, 0.6421], ["O", 0.9934, 0.526, 0.6976], ["O", 0.5975, 0.1572, 0.9702], ["O", 0.7919, 0.1282, 0.7386], ["O", 0.8906, 0.8681, 0.4619], ["Hf", 0.9284, 0.7008, 0.8991], ["O", 0.5666, 0.9373, 0.8824], ["O", 0.298, 0.5174, 0.9286], ["La", 0.745, 0.2586, 0.9161], ["O", 0.1638, 0.3612, 0.6405], ["O", 0.0638, 0.5488, 0.7906], ["Hf", 0.1486, 0.5085, 0.7384], ["O", 0.1604, 0.07, 0.4612], ["O", 0.8478, 0.5796, 0.9365], ["O", 0.8802, 0.7494, 0.6628], ["O", 0.3509, 0.2072, 0.5001], ["O", 0.9834, 0.0624, 0.5935], ["O", 0.3731, 0.1924, 0.7291], ["La", 0.6673, 0.3712, 0.619], ["Hf", 0.5698, 0.4107, 0.8375], ["La", 0.5387, 0.7294, 0.84], ["O", 0.787, 0.2291, 0.5949], ["O", 0.8923, 0.6152, 0.8457], ["O", 0.3367, 0.7417, 0.8604], ["O", 0.6529, 0.5912, 0.4627], ["Hf", 0.9972, 0.4232, 0.639], ["O", 0.2174, 0.9472, 0.9371], ["Hf", 0.8705, 0.8949, 0.5246], ["O", 0.0543, 0.5925, 0.6179], ["La", 0.2256, 0.5503, 0.8426], ["O", 0.2953, 0.9662, 0.7736], ["O", 0.9848, 0.3847, 0.5789], ["La", 0.4836, 0.5518, 0.7388], ["La", 0.3012, 0.5489, 0.6287], ["O", 0.7291, 0.7461, 0.8935], ["O", 0.3795, 0.4008, 0.848], ["O", 0.4093, 0.352, 0.9765], ["O", 0.6513, 0.4069, 0.6988], ["La", 0.57, 0.8997, 0.5469], ["O", 0.5625, 0.6853, 0.6917], ["O", 0.5934, 0.6721, 0.9705], ["La", 0.925, 0.4086, 0.8282], ["O", 0.9732, 0.7915, 0.9572], ["O", 0.579, 0.5535, 0.8019], ["O", 0.4074, 0.7149, 0.614], ["Hf", 0.2743, 0.279, 0.6864], ["O", 0.143, 0.3337, 0.7282], ["La", 0.5876, 0.22, 0.7252], ["Hf", 0.9483, 0.2203, 0.7313], ["O", 0.9005, 0.3102, 0.6773], ["O", 0.4417, 0.9491, 0.4845], ["O", 0.8762, 0.3218, 0.9734], ["O", 0.1115, 0.2989, 0.5122], ["O", 0.7921, 0.0493, 0.8291], ["O", 0.4919, 0.9562, 0.6136], ["Hf", 0.7233, 0.981, 0.771], ["O", 0.543, 0.0964, 0.5512]]}, "structure_after_r2scan": {"lattice_angstrom": [[11.355, 0.0, 0.0], [0.0, 11.355, 0.0], [0.0, 0.0, 32.0]], "sites_fractional": [["Ga", 0.9961, 0.9985, 0.4472], ["In", 0.188, 0.258, 0.4557], ["Ga", 0.9876, 0.5309, 0.4399], ["In", 0.2147, 0.7568, 0.4558], ["Ga", 0.492, 0.0209, 0.435], ["In", 0.7224, 0.2252, 0.4398], ["Ga", 0.5199, 0.5068, 0.4396], ["In", 0.7419, 0.7583, 0.4488], ["P", 0.098, 0.3842, 0.4008], ["P", 0.3655, 0.1491, 0.3991], ["P", 0.1116, 0.8753, 0.3998], ["P", 0.3785, 0.6358, 0.4088], ["P", 0.6141, 0.3712, 0.3944], ["P", 0.8869, 0.1278, 0.4009], ["P", 0.6093, 0.879, 0.4005], ["P", 0.8727, 0.6445, 0.3966], ["Ga", 0.9976, 0.2517, 0.3546], ["In", 0.2513, 0.002, 0.3567], ["Ga", 0.0021, 0.7529, 0.3543], ["In", 0.2528, 0.5034, 0.3587], ["Ga", 0.4933, 0.2457, 0.3532], ["In", 0.7509, 0.9986, 0.3556], ["Ga", 0.4961, 0.7499, 0.357], ["In", 0.7529, 0.502, 0.3541], ["P", 0.1144, 0.125, 0.3105], ["P", 0.3856, 0.375, 0.3105], ["P", 0.1144, 0.625, 0.3105], ["P", 0.3856, 0.875, 0.3105], ["P", 0.6144, 0.125, 0.3105], ["P", 0.8856, 0.375, 0.3105], ["P", 0.6144, 0.625, 0.3105], ["P", 0.8856, 0.875, 0.3105], ["Ga", 0.0, 0.0, 0.2661], ["In", 0.25, 0.25, 0.2661], ["Ga", 0.0, 0.5, 0.2661], ["In", 0.25, 0.75, 0.2661], ["Ga", 0.5, 0.0, 0.2661], ["In", 0.75, 0.25, 0.2661], ["Ga", 0.5, 0.5, 0.2661], ["In", 0.75, 0.75, 0.2661], ["P", 0.1144, 0.375, 0.2218], ["P", 0.3856, 0.125, 0.2218], ["P", 0.1144, 0.875, 0.2218], ["P", 0.3856, 0.625, 0.2218], ["P", 0.6144, 0.375, 0.2218], ["P", 0.8856, 0.125, 0.2218], ["P", 0.6144, 0.875, 0.2218], ["P", 0.8856, 0.625, 0.2218], ["Ga", 0.0, 0.25, 0.1774], ["In", 0.25, 0.0, 0.1774], ["Ga", 0.0, 0.75, 0.1774], ["In", 0.25, 0.5, 0.1774], ["Ga", 0.5, 0.25, 0.1774], ["In", 0.75, 0.0, 0.1774], ["Ga", 0.5, 0.75, 0.1774], ["In", 0.75, 0.5, 0.1774], ["P", 0.1144, 0.125, 0.1331], ["P", 0.3856, 0.375, 0.1331], ["P", 0.1144, 0.625, 0.1331], ["P", 0.3856, 0.875, 0.1331], ["P", 0.6144, 0.125, 0.1331], ["P", 0.8856, 0.375, 0.1331], ["P", 0.6144, 0.625, 0.1331], ["P", 0.8856, 0.875, 0.1331], ["Ga", 0.0011, 0.9974, 0.0887], ["In", 0.2508, 0.2472, 0.0871], ["Ga", 0.0055, 0.4963, 0.0885], ["In", 0.2553, 0.7432, 0.088], ["Ga", 0.5016, 0.0005, 0.089], ["In", 0.7558, 0.2437, 0.0882], ["Ga", 0.507, 0.4952, 0.0896], ["In", 0.7543, 0.7478, 0.0872], ["P", 0.1211, 0.3762, 0.0409], ["P", 0.3897, 0.122, 0.0424], ["P", 0.1185, 0.8755, 0.0447], ["P", 0.3929, 0.6141, 0.0451], ["P", 0.6308, 0.3817, 0.0463], ["P", 0.8859, 0.1113, 0.0404], ["P", 0.6244, 0.8866, 0.0439], ["P", 0.8908, 0.6162, 0.0435], ["Ga", 0.994, 0.2543, 0.0017], ["In", 0.2792, 0.9679, 0.0003], ["Ga", 0.0278, 0.7219, 0.0038], ["In", 0.2688, 0.4901, 0.9941], ["Ga", 0.5125, 0.261, 0.0051], ["In", 0.717, 0.0315, 0.9916], ["Ga", 0.5061, 0.7536, 0.0074], ["In", 0.7906, 0.4716, 0.9955], ["O", 0.1067, 0.6106, 0.4698], ["O", 0.9278, 0.8925, 0.876], ["La", 0.8142, 0.6805, 0.5972], ["Hf", 0.5104, 0.8291, 0.6496], ["O", 0.5454, 0.551, 0.8837], ["O", 0.4776, 0.7778, 0.7706], ["O", 0.0714, 0.1283, 0.7066], ["O", 0.7286, 0.2936, 0.5025], ["La", 0.0106, 0.9877, 0.9369], ["O", 0.0817, 0.7491, 0.7315], ["O", 0.5335, 0.3197, 0.7855], ["O", 0.708, 0.0013, 0.5519], ["Hf", 0.4676, 0.142, 0.6077], ["O", 0.3208, 0.19, 0.6336], ["La", 0.9354, 0.7438, 0.7866], ["O", 0.9435, 0.7876, 0.5541], ["O", 0.1264, 0.8589, 0.6507], ["O", 0.1087, 0.3941, 0.8667], ["O", 0.5594, 0.058, 0.7722], ["O", 0.3861, 0.8958, 0.6885], ["O", 0.2257, 0.6218, 0.6819], ["O", 0.5083, 0.2901, 0.573], ["O", 0.9398, 0.0581, 0.4994], ["O", 0.7117, 0.8535, 0.8135], ["O", 0.7871, 0.027, 0.9299], ["La", 0.366, 0.2093, 0.7984], ["O", 0.7367, 0.3854, 0.8537], ["Hf", 0.7432, 0.9269, 0.8745], ["O", 0.0477, 0.9475, 0.7972], ["O", 0.7887, 0.64, 0.734], ["O", 0.5946, 0.1901, 0.6481], ["Hf", 0.7443, 0.7804, 0.6975], ["O", 0.2909, 0.2466, 0.9071], ["O", 0.4008, 0.844, 0.9771], ["O", 0.2144, 0.8615, 0.5128], ["O", 0.8379, 0.8791, 0.7392], ["O", 0.6946, 0.8249, 0.633], ["O", 0.6698, 0.4348, 0.9469], ["La", 0.216, 0.2864, 0.5706], ["Hf", 0.28, 0.0289, 0.5051], ["O", 0.2486, 0.49, 0.5625], ["Hf", 0.0618, 0.7054, 0.6699], ["O", 0.1046, 0.7074, 0.8824], ["O", 0.7135, 0.5183, 0.5605], ["Hf", 0.8269, 0.4832, 0.7083], ["O", 0.155, 0.6409, 0.9841], ["La", 0.2635, 0.7355, 0.9316], ["O", 0.7115, 0.7947, 0.515], ["La", 0.0683, 0.5337, 0.536], ["O", 0.4068, 0.4268, 0.6755], ["Hf", 0.4575, 0.9281, 0.7441], ["O", 0.3096, 0.5704, 0.7707], ["O", 0.1974, 0.0759, 0.5573], ["La", 0.2299, 0.9182, 0.8368], ["O", 0.9372, 0.2176, 0.8773], ["Hf", 0.9706, 0.0828, 0.8307], ["O", 0.888, 0.4914, 0.4869], ["O", 0.8723, 0.3836, 0.7566], ["La", 0.9101, 0.2235, 0.5387], ["Hf", 0.6731, 0.5997, 0.9244], ["O", 0.5284, 0.4109, 0.4888], ["O", 0.3629, 0.0658, 0.8481], ["La", 0.1006, 0.9101, 0.5813], ["O", 0.115, 0.0811, 0.8698], ["Hf", 0.1136, 0.2438, 0.898], ["La", 0.1524, 0.9529, 0.7193], ["La", 0.4419, 0.074, 0.9116], ["O", 0.5804, 0.1316, 0.4674], ["Hf", 0.7151, 0.4732, 0.5023], ["O", 0.6273, 0.9211, 0.7119], ["O", 0.0742, 0.1903, 0.9562], ["La", 0.7559, 0.0461, 0.6212], ["Hf", 0.5043, 0.2426, 0.5113], ["O", 0.5379, 0.2762, 0.8889], ["Hf", 0.4026, 0.3801, 0.911], ["O", 0.004, 0.2102, 0.7918], ["O", 0.8289, 0.5086, 0.6411], ["O", 0.008, 0.5367, 0.6967], ["O", 0.5969, 0.1589, 0.9688], ["O", 0.7954, 0.1315, 0.7365], ["O", 0.8839, 0.8747, 0.4637], ["Hf", 0.9291, 0.7084, 0.8977], ["O", 0.5718, 0.944, 0.8839], ["O", 0.3012, 0.5229, 0.9266], ["La", 0.7438, 0.2627, 0.9144], ["O", 0.1793, 0.3814, 0.6414], ["O", 0.0706, 0.5579, 0.7906], ["Hf", 0.1647, 0.5428, 0.738], ["O", 0.1563, 0.074, 0.4629], ["O", 0.8524, 0.5848, 0.9346], ["O", 0.8908, 0.7529, 0.6623], ["O", 0.3334, 0.2281, 0.4983], ["O", 0.9279, 0.0176, 0.5813], ["O", 0.3902, 0.1999, 0.7244], ["La", 0.6724, 0.3767, 0.6195], ["Hf", 0.5719, 0.4206, 0.8361], ["La", 0.5421, 0.7375, 0.8385], ["O", 0.7853, 0.2326, 0.5958], ["O", 0.8943, 0.624, 0.844], ["O", 0.3406, 0.7508, 0.8601], ["O", 0.6486, 0.593, 0.4618], ["Hf", 0.0091, 0.4328, 0.6397], ["O", 0.2253, 0.9561, 0.9365], ["Hf", 0.8497, 0.9184, 0.5255], ["O", 0.0489, 0.6037, 0.6136], ["La", 0.2296, 0.5573, 0.8426], ["O", 0.3025, 0.9811, 0.7698], ["O", 0.0072, 0.3689, 0.5819], ["La", 0.4951, 0.57, 0.7367], ["La", 0.3225, 0.563, 0.6239], ["O", 0.7338, 0.7543, 0.8928], ["O", 0.3817, 0.407, 0.8462], ["O", 0.4088, 0.3544, 0.975], ["O", 0.6647, 0.418, 0.6984], ["La", 0.5414, 0.8883, 0.5413], ["O", 0.5783, 0.696, 0.6863], ["O", 0.6001, 0.6756, 0.9708], ["La", 0.9284, 0.4165, 0.8274], ["O", 0.9765, 0.7971, 0.9557], ["O", 0.5837, 0.5621, 0.8], ["O", 0.4388, 0.7385, 0.6046], ["Hf", 0.2917, 0.3016, 0.686], ["O", 0.1896, 0.3697, 0.7314], ["La", 0.5993, 0.2332, 0.7232], ["Hf", 0.9455, 0.2245, 0.7317], ["O", 0.9177, 0.3229, 0.6787], ["O", 0.4216, 0.9386, 0.4788], ["O", 0.8731, 0.3227, 0.9729], ["O", 0.098, 0.3212, 0.5096], ["O", 0.7944, 0.0564, 0.8273], ["O", 0.5292, 0.9767, 0.6132], ["Hf", 0.7254, 0.9871, 0.7704], ["O", 0.4462, 0.0831, 0.5451]]}, "definitions": "The barrier for holes is the channel's valence edge less the insulator's, and that for electrons is the insulator's conduction edge less the channel's. By our own rule, the glass's valence edge passes over one filled level for every 20 anions, which in oxides usually puts it 0.2 to 0.7 eV under the highest, and with nitrogen can put it further. Its conduction edge passes over up to as many empty levels that are spread over fewer than ten atoms.", "run_times": ["r²SCAN and HSE06 on the channel's crystal in our DFT code (8 atoms): 85 s on 16 vCPUs (Intel Xeon).", "melt, quench and vibrations of the glass with PET-MAD, 6 runs (99 atoms): 818 to 2,254 s each on 4 vCPUs (AMD EPYC, Intel Xeon).", "r²SCAN relaxation of the glass in our DFT code, 6 runs (99 atoms): 129 to 934 s each on 16 vCPUs (AMD EPYC, Intel Xeon).", "levels of the glass in our DFT code, once with HSE06 and twice with dielectric-dependent PBE0, 6 runs (99 atoms): 466 to 1,230 s each on 16 vCPUs (AMD EPYC, Intel Xeon).", "melt and quench of the insulator on the channel with PET-MAD, 10 runs (221 atoms): 504 to 1,746 s each on 16 vCPUs (AMD EPYC, Intel Xeon).", "r²SCAN relaxation of the stack in our DFT code, 10 runs (221 atoms): 222 to 866 s each on 16 vCPUs (AMD EPYC, Intel Xeon)."]}